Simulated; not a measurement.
{"material": "amorphous NbTaO₅ on GaN", "family": "amorphous insulators on GaN and silicon carbide", "design": {"channel": "GaN", "host": "Nb", "guest": "Ta", "share": 0.5, "nitrogen": 0}, "what": "one cell of amorphous NbTaO₅", "formula": "Nb14Ta14O70", "method": "Quenched from the melt with the learned potential PET-MAD, which also gave the vibrations, and relaxed with its cell in r²SCAN (our DFT code). The gap with vibrations is from one snapshot, so its difference from the gap at rest is noisy. A gap is at Γ. It passes over one filled level for every 20 anions, and up to as many empty ones that are spread over fewer than ten atoms. Our DFT code is version 0.2.0, and VASP is version 6.6.1, in our patched build r10. PET-MAD gives forces in two ways, as the gradient of its energy and by a quicker direct prediction, which needn't agree with it. This cell was quenched with the gradient, and the glasses in the method's own check against measurements with the direct forces. The optical permittivity is from r²SCAN in VASP.", "check_against_measurements": {"summary": "Barriers for holes were compared with 18 photoemission values from three groups, mostly of simple oxides on GaN. A change of insulator within one group's values was 0.63 eV off, against 1.03 eV for predicting no change, but among the metal oxides alone it was hardly better than predicting no change. Barriers for electrons failed the same check (1.6 eV off, no better than no change), and oxynitrides, the interface's own dipole and the other properties are unchecked.", "properties": {"barrier for holes": {"bar": "missed, with an error in a change of 0.63 eV, where 0.5 was allowed and predicting no change gives 1.03", "least_change_taken_as_resolved": "0.65 eV"}}, "failed": {"barrier for electrons": "an error in a change of 1.63 eV, against a bar of 0.50 and 1.60 for predicting no change"}}, "known_limit": "Against 12 measured cases on GaN and SiC, ten of this method's conduction edges were within about 0.8 eV, as often high as low. MgO's was about 3 eV too low, and that of an oxide of Al and Ti 1.5 eV too high. So a change in the barrier for electrons between insulators was no better than predicting none.", "caveats": ["By our own rule, a cell is partly crystallised if its cations' strongest Bragg peak is over half a perfect crystal's. Glassy ones have 0.15 to 0.4 of it, and some lie between.", "The hybrid's gaps of these glasses can miss those of real films by about 2 eV either way. Silica's is 9.9 eV against a measured 8.9 (Afanas'ev and Stesmans, 2000), and MgO's barriers on GaN are 2.3 eV for holes and 0.1 for electrons, against a measured 1.2 and 2.8 (Supardan and colleagues, 2019)."], "quench_ps": 14.4, "partly_crystallised": false, "density_g_cm3": 5.336, "optical_permittivity_zz": 4.204, "gap_ev": {"r2scan": 3.642, "hse06": 4.682, "dielectric_dependent_pbe0": 5.336, "dielectric_dependent_pbe0_with_vibrations": 4.961}, "cations": {"Nb": {"anions_around": 5.643, "median_bond_angstrom": 1.96}, "Ta": {"anions_around": 5.429, "median_bond_angstrom": 1.94}}, "largest_force_left_ev_angstrom": 0.046, "structure_from_learned_potential": {"lattice_angstrom": [[11.57, 0.0, 0.0], [0.0, 11.57, 0.0], [0.0, 0.0, 11.57]], "sites_fractional": [["Nb", 0.9668, 0.0894, 0.3496], ["Nb", 0.5622, 0.9858, 0.2071], ["Nb", 0.0214, 0.1512, 0.8383], ["O", 0.7413, 0.3309, 0.2327], ["Ta", 0.1977, 0.5349, 0.4305], ["O", 0.1133, 0.4605, 0.5435], ["O", 0.2512, 0.8452, 0.7098], ["Nb", 0.5225, 0.0269, 0.8897], ["O", 0.0419, 0.5697, 0.0011], ["O", 0.8747, 0.366, 0.5756], ["O", 0.1177, 0.8593, 0.9423], ["O", 0.1553, 0.4236, 0.3032], ["O", 0.1208, 0.0642, 0.3667], ["Nb", 0.5151, 0.4979, 0.438], ["O", 0.7026, 0.9388, 0.1412], ["O", 0.4126, 0.3773, 0.1783], ["O", 0.5054, 0.8413, 0.2269], ["O", 0.4365, 0.7097, 0.6778], ["O", 0.3849, 0.0334, 0.2932], ["O", 0.5867, 0.1711, 0.8804], ["O", 0.4703, 0.8821, 0.5259], ["O", 0.2204, 0.4106, 0.0657], ["Nb", 0.0164, 0.1957, 0.0894], ["O", 0.0901, 0.0679, 0.9943], ["Ta", 0.6524, 0.3329, 0.8695], ["O", 0.5457, 0.1826, 0.2172], ["Ta", 0.2537, 0.3364, 0.2121], ["Ta", 0.0197, 0.4298, 0.6882], ["O", 0.864, 0.6873, 0.4756], ["O", 0.1027, 0.2767, 0.9212], ["O", 0.4437, 0.6398, 0.1278], ["O", 0.5069, 0.6531, 0.3903], ["O", 0.895, 0.0882, 0.7399], ["O", 0.6327, 0.8925, 0.9129], ["O", 0.0082, 0.2626, 0.7069], ["Ta", 0.8407, 0.5201, 0.5103], ["Ta", 0.467, 0.1783, 0.3743], ["O", 0.1089, 0.6393, 0.3358], ["O", 0.342, 0.8156, 0.9329], ["O", 0.2632, 0.5655, 0.9053], ["Ta", 0.3398, 0.7959, 0.5783], ["O", 0.6659, 0.7125, 0.1035], ["O", 0.3219, 0.2408, 0.3391], ["O", 0.9624, 0.0517, 0.1692], ["Ta", 0.5799, 0.0031, 0.5631], ["Nb", 0.5311, 0.5837, 0.7368], ["Ta", 0.7374, 0.8281, 0.0127], ["Ta", 0.8829, 0.3971, 0.2269], ["O", 0.879, 0.9133, 0.9924], ["O", 0.4824, 0.4995, 0.5914], ["Nb", 0.5622, 0.6743, 0.2282], ["O", 0.9637, 0.4563, 0.8466], ["O", 0.1696, 0.2087, 0.1566], ["O", 0.601, 0.3366, 0.0339], ["O", 0.4688, 0.1282, 0.5284], ["O", 0.8953, 0.9396, 0.3658], ["Ta", 0.8779, 0.5481, 0.9724], ["Ta", 0.1496, 0.7412, 0.2143], ["O", 0.7539, 0.2823, 0.7527], ["O", 0.9092, 0.1738, 0.9595], ["O", 0.0007, 0.7771, 0.1458], ["O", 0.2793, 0.7971, 0.3069], ["O", 0.9296, 0.5625, 0.6457], ["O", 0.1531, 0.9174, 0.1939], ["Nb", 0.7938, 0.8207, 0.4236], ["O", 0.5939, 0.5084, 0.2523], ["Ta", 0.2512, 0.9556, 0.3351], ["O", 0.973, 0.3592, 0.0886], ["O", 0.7547, 0.45, 0.9219], ["O", 0.2525, 0.9209, 0.4915], ["O", 0.3615, 0.032, 0.8604], ["O", 0.5014, 0.0208, 0.0536], ["O", 0.544, 0.4165, 0.795], ["O", 0.6719, 0.6221, 0.7101], ["O", 0.1628, 0.441, 0.765], ["O", 0.91, 0.4756, 0.3678], ["O", 0.822, 0.6948, 0.9409], ["Ta", 0.8374, 0.1986, 0.6351], ["Nb", 0.1346, 0.4519, 0.9324], ["Nb", 0.0228, 0.9219, 0.0643], ["O", 0.4964, 0.6264, 0.896], ["O", 0.9207, 0.1513, 0.4878], ["O", 0.2295, 0.6724, 0.1022], ["O", 0.6854, 0.5058, 0.4842], ["O", 0.9548, 0.2389, 0.2636], ["O", 0.5924, 0.0368, 0.3688], ["O", 0.5537, 0.9934, 0.721], ["Nb", 0.5713, 0.3466, 0.1872], ["Nb", 0.3615, 0.6649, 0.9809], ["O", 0.6994, 0.7623, 0.3172], ["Nb", 0.2332, 0.9268, 0.8454], ["O", 0.7075, 0.8911, 0.5375], ["O", 0.8448, 0.529, 0.1329], ["O", 0.3487, 0.48, 0.4008], ["O", 0.2625, 0.668, 0.513], ["O", 0.1329, 0.0419, 0.7816], ["O", 0.5364, 0.33, 0.385], ["O", 0.7064, 0.1236, 0.5795]]}, "structure_after_r2scan": {"lattice_angstrom": [[11.645, -0.119, 0.047], [-0.119, 11.506, 0.039], [0.047, 0.039, 11.508]], "sites_fractional": [["Nb", 0.9675, 0.09, 0.3487], ["Nb", 0.5632, 0.9878, 0.2077], ["Nb", 0.0205, 0.149, 0.8376], ["O", 0.7422, 0.3335, 0.2377], ["Ta", 0.1992, 0.5298, 0.4276], ["O", 0.1142, 0.4551, 0.5422], ["O", 0.2531, 0.8424, 0.7115], ["Nb", 0.5198, 0.0247, 0.8907], ["O", 0.044, 0.5763, 0.9971], ["O", 0.8712, 0.3658, 0.5766], ["O", 0.124, 0.8603, 0.9479], ["O", 0.1543, 0.4177, 0.3016], ["O", 0.1194, 0.0646, 0.3695], ["Nb", 0.5144, 0.4963, 0.4392], ["O", 0.7017, 0.9422, 0.1392], ["O", 0.4153, 0.3724, 0.1703], ["O", 0.5055, 0.8418, 0.2303], ["O", 0.4336, 0.704, 0.6767], ["O", 0.3852, 0.0312, 0.2944], ["O", 0.5869, 0.1684, 0.8816], ["O", 0.4681, 0.8805, 0.5241], ["O", 0.219, 0.4146, 0.0661], ["Nb", 0.0173, 0.201, 0.0868], ["O", 0.0871, 0.0694, 0.9911], ["Ta", 0.6556, 0.3324, 0.8704], ["O", 0.5466, 0.1815, 0.2192], ["Ta", 0.2561, 0.3355, 0.21], ["Ta", 0.0193, 0.4307, 0.6886], ["O", 0.8606, 0.6893, 0.4791], ["O", 0.1016, 0.2774, 0.9213], ["O", 0.4439, 0.6421, 0.1278], ["O", 0.5067, 0.653, 0.3937], ["O", 0.8948, 0.0855, 0.7401], ["O", 0.6325, 0.8942, 0.9128], ["O", 0.0077, 0.2621, 0.7052], ["Ta", 0.8386, 0.5203, 0.5112], ["Ta", 0.4642, 0.176, 0.375], ["O", 0.1102, 0.6342, 0.3345], ["O", 0.3492, 0.8199, 0.9307], ["O", 0.2644, 0.5702, 0.903], ["Ta", 0.3392, 0.7918, 0.5788], ["O", 0.6665, 0.714, 0.1034], ["O", 0.321, 0.2383, 0.3381], ["O", 0.9658, 0.0528, 0.1703], ["Ta", 0.578, 0.0028, 0.5628], ["Nb", 0.5303, 0.5808, 0.7371], ["Ta", 0.7374, 0.8307, 0.0114], ["Ta", 0.8842, 0.3987, 0.2281], ["O", 0.8821, 0.9134, 0.9959], ["O", 0.48, 0.4931, 0.5931], ["Nb", 0.5607, 0.6768, 0.2296], ["O", 0.9651, 0.4554, 0.8475], ["O", 0.1706, 0.2081, 0.1531], ["O", 0.6115, 0.3342, 0.0369], ["O", 0.4667, 0.127, 0.5304], ["O", 0.894, 0.94, 0.3656], ["Ta", 0.8798, 0.5519, 0.9726], ["Ta", 0.1502, 0.7393, 0.2131], ["O", 0.7563, 0.2795, 0.755], ["O", 0.9089, 0.1722, 0.9598], ["O", 0.0012, 0.7745, 0.1471], ["O", 0.2778, 0.7983, 0.3054], ["O", 0.9315, 0.5623, 0.6447], ["O", 0.151, 0.9188, 0.1961], ["Nb", 0.791, 0.8211, 0.426], ["O", 0.5906, 0.5095, 0.2512], ["Ta", 0.2488, 0.9563, 0.338], ["O", 0.9731, 0.3639, 0.085], ["O", 0.7578, 0.4533, 0.9188], ["O", 0.2497, 0.9175, 0.4936], ["O", 0.3591, 0.0373, 0.8627], ["O", 0.4992, 0.0212, 0.0562], ["O", 0.5464, 0.4137, 0.7978], ["O", 0.6695, 0.6206, 0.7036], ["O", 0.1621, 0.445, 0.7643], ["O", 0.9101, 0.4789, 0.3688], ["O", 0.8234, 0.6976, 0.9396], ["Ta", 0.838, 0.197, 0.6351], ["Nb", 0.134, 0.4561, 0.9319], ["Nb", 0.0251, 0.9226, 0.0682], ["O", 0.4992, 0.6268, 0.8965], ["O", 0.9194, 0.1528, 0.4867], ["O", 0.2327, 0.6743, 0.1012], ["O", 0.6839, 0.5049, 0.4825], ["O", 0.9545, 0.2412, 0.2602], ["O", 0.5905, 0.0384, 0.3716], ["O", 0.547, 0.9912, 0.7211], ["Nb", 0.5731, 0.3474, 0.1892], ["Nb", 0.3644, 0.6686, 0.9792], ["O", 0.6987, 0.7627, 0.3176], ["Nb", 0.2335, 0.9294, 0.8442], ["O", 0.7029, 0.8902, 0.5385], ["O", 0.8459, 0.5314, 0.1333], ["O", 0.3491, 0.477, 0.3954], ["O", 0.2629, 0.6637, 0.5108], ["O", 0.1314, 0.0397, 0.7798], ["O", 0.535, 0.3296, 0.3836], ["O", 0.7053, 0.123, 0.5811]]}, "run_times": ["r²SCAN and HSE06 on the channel's crystal in our DFT code (4 atoms): 11 s on 16 vCPUs (Intel Xeon).", "melt and quench of the insulator on the channel with PET-MAD, 10 runs (282 atoms): 754 to 1,486 s each on 16 vCPUs (AMD EPYC, Intel Xeon).", "r²SCAN relaxation of the stack in our DFT code, 10 runs (372 atoms): 344 to 910 s each on 16 vCPUs (AMD EPYC, Intel Xeon).", "melt, quench and vibrations of the glass with PET-MAD, on its energy's gradient, 6 runs (98 atoms): 2,170 to 2,388 s each on 4 vCPUs (Intel Xeon).", "r²SCAN relaxation of the glass in our DFT code, 6 runs (98 atoms): 150 to 991 s each on 16 vCPUs (AMD EPYC, Intel Xeon).", "levels of the glass in our DFT code, once with HSE06 and twice with dielectric-dependent PBE0, 6 runs (98 atoms): 234 to 386 s each on 16 vCPUs (AMD EPYC)."]}